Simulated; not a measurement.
{"formula": "ScZrAu2Ga2", "space_group": "P-6m2", "property": "Mössbauer parameters", "of": {"nucleus": "197Au"}, "method": {"name": "r²SCAN", "program": "dft", "known_error": "Those of linear gold(I) were 11 to 38% too small, and those of square-planar gold(III) up to 1.9 mm/s off, most of all where the measured one is near zero."}, "notes": ["Spin–orbit coupling is left out, which can move the gradients at and beside Au. In our tests it moved some heavy elements' by next to nothing, and Bi's in Bi₂Se₃ by over half.", "The line was fitted to shifts from −1.47 to +2.45 mm/s, so one outside that range may be further off."], "structure": {"cell": {"a": 4.368, "c": 6.674}, "sites": [["Sc", "1a", 0, 0, 0], ["Zr", "1b", 0, 0, 0.5], ["Au", "2h", "1/3", "2/3", 0.2239], ["Ga", "2i", "2/3", "1/3", 0.2874]], "relaxed_in": "r²SCAN", "starting_structure": "a calculated one from the Open Quantum Materials Database"}, "values": {"sites": {"Au": {"isomer_shift_mm_per_s": null, "quadrupole_splitting_mm_per_s": 2.07, "Vzz_1e21_V_per_m2": 19.5, "asymmetry": 0, "Vzz_axis": "along c"}}}, "ground_state": {"method": "r²SCAN", "program": "dft", "energy_above_hull_meV_per_atom": 22, "magnetic_order": "none"}, "notes_on_the_results": {"notes": ["The parameters are for atoms at rest. Velocities are for the γ ray of 77.3 keV. The splitting has the sign of eQVzz, for the ground level's tabulated quadrupole moment Q of +547 mb (Stone, IAEA, INDC(NDS)-0833, 2021).", "At Au the isomer shift comes out as +3.90 mm/s.", "By Löwdin's projections in the DFT code, Au's d orbitals hold 9.53 electrons, and dxy + dx²−y² − (dxz + dyz)/2 − dz² is −0.09, with z along the axis of Vzz. These counts move charge from anions to cations, so they compare only between sites with like neighbours, and to about 0.03 electron. A positive imbalance makes Vzz more positive, but uneven p orbitals, which aren't counted, often outweigh it.", "The isomer shift is against a source in Pt, from the density at the nucleus by a straight line that is fitted to the measured shifts of 12 sites. It misses those by nearly a fifth of their range, so the shift isn't given as a value."]}, "run_times": {"this_property": ["r²SCAN single point with electric field gradients (6 atoms, 4,332 k-points): 44 s on 4 vCPUs (Intel Xeon).", "r²SCAN single point with electric field gradients on a coarser k-mesh as a check (6 atoms, 2,250 k-points): 37 s on 4 vCPUs (Intel Xeon).", "r²SCAN single point (6 atoms, 968 k-points): 25 s on 4 vCPUs (AMD EPYC).", "Together these used 7.1 vCPU-minutes."]}}